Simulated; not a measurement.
{"formula": "VPt9Zn2", "space_group": "P4/mmm", "property": "relaxed structure and formation energy", "method": {"name": "r²SCAN", "program": "our DFT code", "known_error": "On magnetic metals in our tests, it missed measured formation enthalpies by 0.08 eV per atom and volumes by 2% on average. Its competing phases and elements may have used any of our builds. Put on one zero, their energies agreed within 0.13 meV per atom in nine of ten, but about one magnetic run in fifty ended in another state."}, "notes": ["A learned potential took the relaxation's first steps, and DFT finished it. No distortion of lower symmetry was looked for, except any that an order of spins or orbitals brings, so the crystal may be unstable against one.", "The values with spin–orbit coupling rest on a further run, with no atom moved and the spins started along c. All the others leave it out. In our tests on six compounds, our DFT code and VASP differed by 0.01 eV per atom on average in the coupling's effect on the formation energy.", "The hull is built from a list of measured and predicted phases of these elements, in the same method. Most of those were relaxed by a learned potential and then loosely by DFT, which in a few left the potential's cell as it was.", "In our tests the cohesive energies of 22 transition metals missed by 0.4 eV per atom on average, and a compound carries its elements' errors in proportion.", "The states at the Fermi level are averaged over about 0.1 eV.", "A label such as Pt1 counts that element's sites, in the structure's order.", "The formation energy is relative to bcc V, fcc Pt and hcp Zn.", "Our list of phases has no other structure of this formula, so none was compared.", "r²SCAN can give a metal moments that are too large, or that the real one lacks, and can choose the wrong order."], "caution": "Some of these results are doubtful; see the notes after them.", "values": {"formation_energy_eV_per_atom": -0.454, "energy_above_hull_meV_per_atom": 0, "cohesive_energy_eV_per_atom": 5.35, "band_gap_eV": 0.0, "states_at_fermi_level_per_eV_per_atom": 0.79, "unenhanced_sommerfeld_coefficient_mJ_per_K2_per_mol_of_atoms": 1.87, "density_g_per_cm3": 18.22, "volume_Å3_per_atom": 14.72, "magnetic_order": "antiferromagnetic", "kind_of_order_is_decided_in_this_method": false, "net_moment_μB_per_formula_unit": 0.0, "formation_energy_with_spin_orbit_eV_per_atom": -0.431, "band_gap_with_spin_orbit_eV": 0.0, "states_at_fermi_level_with_spin_orbit_per_eV_per_atom": 0.83, "dimensions_of_bonding": 3, "is_polar": false, "nearest_neighbours_Å": {"Pt–Pt": 2.72, "Pt–Zn": 2.72, "V–Pt": 2.72}, "neighbours": {"V": "12 Pt (8 at 2.72 and 4 at 2.75 Å) [cuboctahedron]", "Pt1": "8 Pt at 2.72 Å and 4 V at 2.75 Å [cuboctahedron]", "Pt2": "4 Zn at 2.72 Å and 8 Pt (4 at 2.75 and 4 at 2.76 Å) [cuboctahedron]", "Pt3": "4 Zn at 2.75 Å and 8 Pt (4 at 2.76 and 4 at 2.77 Å) [cuboctahedron]", "Pt4": "2 V at 2.72 Å, 8 Pt (2 at 2.72, 4 at 2.75 and 2 at 2.77 Å) and 2 Zn at 2.80 Å [cuboctahedron]", "Zn": "12 Pt (4 at 2.72, 4 at 2.75 and 4 at 2.80 Å) [cuboctahedron]"}, "shortest_distances_of_other_pairs_Å": {"Zn–Zn": 3.81, "V–V": 3.89, "V–Zn": 3.92}, "lowest_mixture_of_other_formulas": [{"formula": "VPt12Zn3", "space_group": "P4/mmm", "share_of_atoms": 0.667, "formation_energy_eV_per_atom": -0.43, "structure_is_from": "Alexandria"}, {"formula": "VPt6Zn", "space_group": "P4/mmm", "share_of_atoms": 0.333, "formation_energy_eV_per_atom": -0.496, "structure_is_from": "Alexandria"}], "energy_above_that_mixture_meV_per_atom": -2}, "structure": {"cell": {"a": 3.892, "c": 11.658}, "sites": [["V", "1a", 0, 0, 0], ["Pt", "1c", 0.5, 0.5, 0], ["Pt", "2e", 0, 0.5, 0.5], ["Pt", "2h", 0.5, 0.5, 0.3322], ["Pt", "4i", 0, 0.5, 0.1633], ["Zn", "2g", 0, 0, 0.3364]], "relaxed_in": "r²SCAN", "before_relaxation": {"source": "a calculated one from the Alexandria database", "space_group": "P4/mmm", "cell": {"a": 3.925, "c": 11.75}, "sites": [["V", "1a", 0, 0, 0], ["Pt", "1c", 0.5, 0.5, 0], ["Pt", "2e", 0, 0.5, 0.5], ["Pt", "2h", 0.5, 0.5, 0.3313], ["Pt", "4i", 0, 0.5, 0.1616], ["Zn", "2g", 0, 0, 0.3362]]}}, "notes_on_the_results": {"notes": ["The relaxed crystal is itself among the listed phases, one from Alexandria.", "The magnetic order is undecided, since the lowest states are too close to rank with confidence."]}, "run_times": {"relaxation_and_ground_state": ["The learned potential PET-OMat, first guess at the structure, which DFT may not use (12 atoms): 8 s on 4 vCPUs (AMD EPYC).", "Our DFT code, r²SCAN single point, 3 runs (12 atoms): from 12 s (256 k-points, light settings) to 24 s (256 k-points, spin-polarised, light settings) on 4 vCPUs (AMD EPYC), summing to 54 s.", "Our DFT code, r²SCAN single point, 10 runs (spin-polarised): from 13 s (24 atoms, 128 k-points, light settings) to 74 s (48 atoms, 64 k-points, light settings) on 16 vCPUs (AMD EPYC), summing to 5.3 min.", "Our DFT code, r²SCAN relaxation, 2 runs (spin-polarised): 18 s (12 atoms, 200 k-points, 5 steps) and 21 s (24 atoms, 100 k-points, 3 steps) on 16 vCPUs (AMD EPYC).", "Our DFT code, r²SCAN single point with band energies (24 atoms, 392 k-points, bands at 72 k-points, spin-polarised): 86 s on 16 vCPUs (Intel Xeon).", "Our DFT code, r²SCAN single point with density of states (24 atoms, 64 k-points, 512-point k-mesh for the density of states, spin-polarised): 41 s on 16 vCPUs (AMD EPYC).", "Our DFT code, r²SCAN+SOC single point with density of states (24 atoms, 64 k-points, 512-point k-mesh for the density of states): 2.3 min on 16 vCPUs (AMD EPYC).", "Together these used 2.8 vCPU-hours."]}}